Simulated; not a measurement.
{"formula": "Tl2MnBr2Cl2", "space_group": "C2/m", "property": "effective masses", "method": {"name": "r²SCAN+U+rVV10 without spin–orbit coupling or phonons, as the bare bands' conductivity masses, averaged over each edge's carriers at 300 K", "program": "The DFT code and BoltzTraP2 26.3.1", "known_error": "We have no test on magnets, whose masses depend strongly on the functional and the U."}, "notes": ["A carrier's mass is the harmonic mean over directions.", "The distance to the next band is the least at one k-point, among the states within 0.1 eV of the edge.", "The masses are averaged over magnetic domains.", "Spin–orbit coupling on its heavy atoms can change the masses markedly.", "The moments are held in their order, which a real crystal may have lost at 300 K. Another order, even of nearly the same energy, can halve or double a heavy mass.", "These masses can depend strongly on the U, and with the same U two codes differed by a quarter in one of our tests. Real carriers in such a crystal may hop as small polarons, which are left out.", "The remaining notes are on the crystal's structure and ground state.", "In our tests on five chlorides and bromides, the gap in r²SCAN with a U was up to 1.5 eV too narrow.", "With spin–orbit coupling a gap in r²SCAN+U+rVV10 is usually too narrow, so it needn't be nearer the real one than the gap without.", "r²SCAN+U+rVV10 can choose the wrong magnetic order, or give one to a crystal that really has none."], "values": {"electron_mass_mₑ": 0.6, "electron_masses_by_direction_mₑ": {"at 2° from c": 0.36, "along b": 0.61, "at 2° from the normal to the bc plane": 1.6}, "electron_density_of_states_mass_mₑ": 0.74, "effective_density_of_conduction_states_at_300_K_per_cm3": 1.6e+19, "distance_to_the_next_conduction_band_of_its_spin_eV": 0.31, "hole_mass_mₑ": 0.99, "hole_masses_by_direction_mₑ": {"along b": 0.82, "at 18° from [101]": 0.85, "at 21° from c": 1.5}, "hole_density_of_states_mass_mₑ": 1.4, "effective_density_of_valence_states_at_300_K_per_cm3": 4.1e+19, "distance_to_the_next_valence_band_of_its_spin_eV": 0.26}, "structure": {"cell": {"a": 15.185, "b": 4.04, "c": 7.457, "beta": 116.52}, "sites": [["Tl", "4i", 0.1546, 0, 0.6793], ["Mn", "2a", 0, 0, 0], ["Br", "4i", 0.4837, 0, 0.7373], ["Cl", "4i", 0.1797, 0, 0.1212]], "relaxed_in": "r²SCAN+U+rVV10 (U = 1.7 eV on Mn)", "starting_structure": "a calculated one from the Alexandria database"}, "ground_state": {"method": "r²SCAN+U+rVV10", "program": "dft", "energy_above_hull_meV_per_atom": 48, "magnetic_order": "antiferromagnetic"}, "notes_on_the_results": {"notes": ["The magnetic cell is twice as large as the crystal's primitive cell. That folds the bands, so the next band can be the same one, brought from another wavevector."]}, "run_times": {"this_property": ["r²SCAN+U+rVV10 single point with band energies, 5 runs (14 atoms, 96 k-points, spin-polarised): from 29 s (bands at 76 k-points) to 86 s (bands at 320 k-points) on 16 vCPUs (Intel Xeon), summing to 5.3 min.", "BoltzTraP2, band interpolation and Boltzmann transport (14 atoms, 10 bands, 598 irreducible k-points): 12 s on 4 vCPUs (AMD EPYC).", "Together these used 86 vCPU-minutes."]}}